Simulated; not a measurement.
{"material": "amorphous Al₇₀Zr₁₂Ba₁₁Si₇ oxide", "nominal_atomic_percent": {"Al": 27.56, "Ba": 4.33, "O": 60.63, "Si": 2.76, "Zr": 4.72}, "how_its_cells_were_made": "The learned potential PET-MAD-S 1.6 cooled 6 melts of about 102 atoms (starting temperature 3000 to 3900 K) at 65 to 86 K/ps, with its pressure corrected to DFT's, to 45% of their starting temperature, and then to 300 K in a few ps. VASP, in r²SCAN+rVV10 without spin, then relaxed each glass's atoms and volume at 0 K. Springs kept the hot anions from pairing. So fast a quench leaves more disorder than a real glass has, and the composition may really crystallise or unmix.", "cell": "Number 4 of 6. One cell's values scatter about the glass's.", "atoms_in_the_cell": {"Al": 28, "Ba": 5, "O": 61, "Si": 2, "Zr": 5}, "structure": {"method": "A learned potential's quench, last relaxed in r²SCAN+rVV10 by our DFT code.", "cubic_cell_side_angstrom": 10.914, "positions_angstrom": {"Al": [[9.23, 5.32, 1.11], [1.27, 5.71, 2.65], [3.71, 0.15, 9.73], [10.44, 4.17, 9.41], [5.2, 3.98, 0.16], [0.92, 6.87, 8.64], [8.57, 8.47, 4.3], [10.66, 9.48, 10.39], [8.72, 0.69, 0.56], [9.17, 3.02, 6.9], [3.22, 10.82, 2.17], [6.39, 4.87, 8.15], [10.4, 7.94, 1.98], [2.07, 8.59, 3.27], [3.87, 4.21, 6.71], [7.81, 3.15, 9.67], [6.82, 7.55, 6.51], [0.56, 7.27, 5.03], [2.06, 4.73, 0.09], [4.17, 7.14, 8.25], [10.48, 2.2, 2.82], [5.71, 1.07, 1.22], [3.07, 3.1, 8.92], [6.38, 6.2, 2.27], [1.59, 0.77, 4.64], [4.29, 1.1, 6.81], [6.06, 7.09, 10.62], [7.96, 8.55, 0.89]], "Ba": [[1.6, 9.96, 7.57], [6.9, 10.54, 8.33], [6.89, 1.66, 4.13], [4.67, 9.35, 4.89], [3.55, 3.13, 3.32]], "O": [[7.87, 3.69, 7.92], [5.63, 5.56, 0.77], [2.62, 4.25, 5.49], [0.62, 6.55, 6.74], [7.22, 8.45, 10.12], [9.04, 7.07, 0.34], [10.55, 3.23, 7.96], [9.89, 3.82, 2.48], [5.13, 0.42, 10.64], [9.02, 4.2, 10.56], [3.55, 3.98, 10.4], [5.22, 3.86, 5.54], [5.49, 2.82, 1.39], [0.83, 3.56, 10.42], [2.65, 9.75, 10.22], [6.15, 3.69, 9.63], [4.64, 5.39, 7.85], [6.95, 8.11, 4.86], [4.13, 10.78, 8.06], [2.23, 8.07, 4.99], [8.8, 8.56, 2.51], [2.39, 1.08, 1.22], [4.44, 7.42, 10.04], [0.19, 0.11, 9.74], [1.67, 6.31, 10.37], [0.69, 5.56, 4.32], [10.71, 8.32, 9.05], [6.99, 6.13, 9.24], [3.39, 9.11, 1.92], [7.64, 4.16, 4.6], [8.14, 8.12, 7.49], [8.87, 9.97, 5.12], [5.65, 5.78, 3.81], [9.53, 7.03, 4.81], [0.59, 8.7, 0.8], [5.73, 0.56, 6.04], [2.27, 7.06, 2.23], [2.04, 4.44, 1.79], [2.92, 0.98, 5.72], [0.26, 0.26, 5.66], [7.36, 0.65, 1.63], [6.77, 5.75, 6.43], [8.82, 1.37, 6.42], [6.43, 7.76, 1.44], [2.17, 4.29, 7.99], [1.11, 2.11, 3.64], [9.44, 1.3, 3.9], [9.98, 3.93, 5.6], [8.01, 5.58, 2.36], [10.25, 1.4, 1.22], [5.28, 8.04, 7.21], [10.35, 5.82, 8.91], [2.56, 1.53, 9.44], [9.08, 9.88, 0.2], [2.49, 7.58, 8.23], [0.31, 8.32, 3.49], [2.19, 10.42, 3.56], [8.22, 1.52, 9.99], [10.58, 6.14, 2.0], [4.75, 0.57, 2.67], [4.19, 2.69, 7.63]], "Si": [[6.3, 4.95, 5.05], [9.61, 0.46, 5.29]], "Zr": [[0.9, 4.57, 6.39], [8.74, 7.24, 9.13], [9.38, 5.11, 3.99], [1.01, 1.49, 10.85], [2.69, 8.04, 0.28]]}}, "density": {"method": "The volume that VASP's r²SCAN+rVV10 gave after the learned potential's quench.", "known_error": "It was 4% from the measured density (root mean square) in 45 oxide glasses and dense films.", "g_per_cm3": 3.74}, "thermal_conductivity": {"method": "Calculated by the harmonic theory of Allen and Feldman, in r²SCAN+rVV10 without spin, by our plane-wave PAW DFT code. That relaxed the cell's atoms again at its volume, to 0.003 eV/Å, and found its force constants by perturbation theory, at 500 eV and Γ. They were interpolated to 4×4×4 wavevectors, with the long-ranged forces of the Born charges. A mode's diffusivity sums its couplings to the others by the heat flux, and we gave that sum's delta function a Gaussian's standard deviation of 1.3 meV, which is four spacings of the lower half of the modes. The modes have Bose–Einstein statistics, and the structure is frozen at every temperature. Anharmonicity, the long free paths of sound waves, any electrons' heat and a film's interfaces are left out.", "known_error": "It usually reads low, and it failed its check on films. For about 55 bulk oxide glasses at room temperature, it gave a median 0.8 of the measured value, and 0.65 to 1.1 for eight in ten. About a quarter of those were measured as diffusivities, which we multiplied by our own heat capacities. For 19 oxide and nitride films the median was 0.8 too, but that range was 0.5 to 1.6, and it predicted the changes between one laboratory's films no better than assuming none. In–Zn and In–Ga–Zn oxides read 0.45 to 0.75, and no oxide of Hf or Zr could be checked. Other temperatures are nearly unchecked, and the cold values can be much lower still, as Si₃N₄'s was at 100 K.", "at_300_k_w_per_m_k": 0.917, "along_x_y_and_z_at_300_k_w_per_m_k": [0.979, 0.809, 0.964], "by_temperature_w_per_m_k": {"100 K": 0.409, "150 K": 0.6, "200 K": 0.74, "250 K": 0.842, "300 K": 0.917, "400 K": 1.01, "500 K": 1.07, "600 K": 1.1}}, "dielectric_response": {"method": "Perturbation theory in r²SCAN+rVV10 by our DFT code, on a shifted 2×2×2 mesh, with the ions' part from the harmonic modes at Γ. One soft mode can dominate that part in a cell.", "known_error": "These weren't themselves checked against measurements. In 356 oxide cells both constants were a median 2% above those of a method in VASP, whose static constant erred by about 25% against measured oxides. That one was 1.6 to 1.8 times too high for five of nine films with much La or Zr, and only 0.4 to 0.6 of the four highest measured constants, those of Nb₂O₅, SrTa₂O₆, LaLuO₃ and a bismuth borate.", "electronic_dielectric_constant": 2.99, "static_dielectric_constant": 9.55, "mean_born_charges_e": {"Al": 2.7, "Ba": 2.7, "O": -1.93, "Si": 3.13, "Zr": 4.45}}, "run_times": ["r²SCAN+rVV10 relaxation, perturbation theory with a field and Allen–Feldman sums in our DFT code (101 atoms): 459 s on 16 vCPUs (Intel Xeon)."]}